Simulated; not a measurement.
{"formula": "K2SrHfTe4", "space_group": "P2/m", "property": "refractive index and optical absorption", "method": {"name": "r²SCAN+rVV10 by independent particles, moved to HSE06's gap, without excitons, local fields, phonons or spin–orbit coupling", "program": "dft", "known_error": "In our tests on 54 crystals with direct gaps over 1.2 eV, it missed the refractive index measured below the gap by 3% on average, while Abbe numbers were about a quarter too high, and absorption near the edge was often only half the measured."}, "notes": ["If p, d or f levels of Te form a band edge, spin–orbit coupling mixes them, which can brighten a weak or forbidden transition, though not one that parity forbids, and can shrink the spread between polarisations.", "The onsets share the error of HSE06's gap. In our tests on 150 semiconductors to which it gave 1 to 4 eV, HSE06 missed the measured gap by 0.3 eV on average, and was up to about 1 eV too narrow in ionic ones.", "The remaining notes are on the crystal's structure and ground state.", "Without spin–orbit coupling, a narrow gap in r²SCAN+rVV10 of a compound of Sb, Te, Hg or Tl can be too wide as well as too narrow.", "With spin–orbit coupling a gap in r²SCAN+rVV10 is usually too narrow, so it needn't be nearer the real one than the gap without."], "caution": "Some of these results are doubtful; see the notes after them.", "values": {"refractive_index_at_long_wavelengths": 2.63, "electronic_permittivity": 6.92, "refractive_index_at_589_nm": 3.08, "refractive_index_at_589_nm_by_polarisation": {"at 37° from c": 2.79, "along b": 3.08, "at 20° from a": 3.36}, "birefringence_at_long_wavelengths": 0.331, "birefringence_at_589_nm": 0.571, "abbe_number": null, "onset_of_direct_absorption_at_1_per_μm_eV": 1.13, "onset_above_band_gap_eV": 0.12, "onset_of_direct_absorption_at_10_per_μm_eV": 2.46, "direct_absorption_at_589_nm_per_μm": 1.0, "efficiency_of_an_ideal_solar_cell_0.5_μm_thick_by_direct_absorption_percent": 24.5}, "structure": {"cell": {"a": 7.926, "b": 4.41, "c": 8.433, "beta": 106.87}, "sites": [["K", "1a", 0, 0, 0], ["K", "1e", 0.5, 0.5, 0], ["Sr", "1f", 0, 0.5, 0.5], ["Hf", "1g", 0.5, 0, 0.5], ["Te", "2m", 0.2721, 0, 0.7132], ["Te", "2n", 0.2925, 0.5, 0.2972]], "relaxed_in": "r²SCAN+rVV10", "starting_structure": "a calculated one from the Alexandria database"}, "ground_state": {"method": "r²SCAN+rVV10", "program": "dft", "energy_above_hull_meV_per_atom": 33, "magnetic_order": "none"}, "notes_on_the_results": {"notes": ["Every transition is moved up by 0.37 eV, which makes the least direct gap 1.01 eV, as in HSE06. That is also its band gap.", "The transition across r²SCAN+rVV10's least direct gap, at Γ, is weak: its Kane energy 2|p|²/m is 0.24 eV, as a mean over polarisations. The first transition at that point whose mean Kane energy is 1 eV or more lies 1.20 eV higher.", "Some polarisation reaches 1 per μm at 1.03 eV, and at 2.23 eV all of them do, a spread of 1.20 eV. The first polarisation lies along b and the last at 31° from c, 90° apart. In between, the strongest absorption falls back to 1.3 per μm, at 1.90 eV.", "Up to 8 eV, the mean ε₂, smoothed by 0.1 eV, has peaks of 0.95 at 1.5 eV, 11 at 2.7 eV, 4.9 at 4.3 eV and 7.1 at 5.2 eV.", "Light of 589 nm lies above the direct gap, so the index there is the real part of a complex one, which we haven't tested and which can change fast with the wavelength. The mean index rises by 1.1034 from 656 to 486 nm, for an Abbe number of 1.9, which doesn't count, since the crystal absorbs at or near those wavelengths.", "Sunlight (AM1.5G) offers 47.7 mA/cm² above the band gap of 1.01 eV, of which a film 500 nm thick on a mirror, with no reflection at its front, absorbs 37.3. With only the radiative loss of a perfect absorber with that gap, a film's efficiency would be 24.5%.", "Spin–orbit coupling, which is left out, narrows the least direct gap by 0.20 eV, and may move the onsets by as much. The absorption at 589 nm could then be much stronger."]}, "run_times": {"this_property": ["HSE06 single point with band energies (8 atoms, 54 k-points, bands at 3 k-points): 21 s on 16 vCPUs (AMD EPYC).", "r²SCAN+rVV10 single point with independent-particle optics (8 atoms, 120 k-points, 60-point k-mesh for the optics, 118 bands, k·p interpolation between the k-points): 99 s on 4 vCPUs (Intel Xeon).", "r²SCAN+rVV10 single point with independent-particle optics (8 atoms, 120 k-points, 1 k-point for the optics, 24 empty bands): 61 s on 4 vCPUs (Intel Xeon).", "Together these used 16 vCPU-minutes."]}}